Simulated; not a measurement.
{"formula": "SiO2", "space_group": "Cmc2_1", "property": "lattice thermal conductivity", "of": {"temperature_K": 300}, "method": {"name": "harmonic phonons by finite displacements in r²SCAN", "program": "Our DFT code for the forces and phonopy 4.13 for the interpolation, with our own scripts for the force constants and sums", "known_error": "In our tests of r²SCAN, 11 of 136 crystals with a measured structure had an imaginary mode, and in 7 crystals whose lowest mode was at 20i to 73i cm⁻¹, VASP's lay within 9 cm⁻¹ of it."}, "notes": ["Wavevectors q are in the reciprocal axes of the conventional cell.", "The remaining notes are on the crystal's structure and ground state.", "The gap in r²SCAN is typically 20 to 30% too narrow, by our tests."], "caution": "Some of these results are doubtful; see the notes after them.", "structure": {"cell": {"a": 14.031, "b": 17.374, "c": 5.054}, "sites": [["Si", "4a", 0, 0.1218, 0], ["Si", "4a", 0, 0.2262, 0.5], ["Si", "8b", 0.2043, 0.0487, 0.0664], ["Si", "8b", 0.2061, 0.2887, 0.5673], ["O", "4a", 0, 0.1535, 0.6996], ["O", "4a", 0, 0.1945, 0.1996], ["O", "8b", 0.0925, 0.279, 0.5477], ["O", "8b", 0.0924, 0.0692, 0.0478], ["O", "8b", 0.2288, 0.0193, 0.3607], ["O", "8b", 0.2322, 0.3767, 0.4992], ["O", "8b", 0.2414, 0.2688, 0.8633]], "relaxed_in": "r²SCAN", "starting_structure": "a calculated one from the Materials Project"}, "values": {"conductivity_W_per_m_K": null}, "ground_state": {"method": "r²SCAN", "program": "our DFT code", "energy_above_hull_meV_per_atom": 13, "magnetic_order": "none"}, "notes_on_the_results": {"notes": ["No conductivity was calculated, since the Boltzmann equation needs every phonon to be real.", "There are imaginary modes at 3 of the 6 wavevectors that were calculated. The lowest calculated mode is 20i cm⁻¹ at q = (1, 0, 1/2). It has 76% of its kinetic energy on O and 24% on Si. O moves furthest. So the crystal would probably distort at 0 K, unless zero-point motion prevents it. Heat can make such a structure stable, which harmonic phonons can't show.", "The remaining notes are on the crystal's structure and ground state.", "The crystal lies 13 meV per atom above another structure of this formula, a measured one (COD 9005017) in space group P3_221."]}, "run_times": {"this_property": ["Our DFT code, r²SCAN single point (36 atoms, 24 k-points): 40 s on 4 vCPUs (AMD EPYC).", "Our DFT code, r²SCAN single point, 253 runs: from 8 s (36 atoms, 24 k-points) to 48 s (72 atoms, 12 k-points) on 16 vCPUs, summing to 85 min.", "Our DFT code, r²SCAN DFPT permittivity and Born charges with their ground state (36 atoms, 16 k-points, further k-points of its own for the field's response): 28 s on 16 vCPUs (AMD EPYC).", "phonopy, phonon spectrum and thermal properties from given force constants (36 atoms): 7 s on 4 vCPUs (AMD EPYC).", "phonopy, phonon density of states from given force constants (36 atoms): 3 s on 4 vCPUs (AMD EPYC).", "Together these used 23 vCPU-hours."]}}